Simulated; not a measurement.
{"formula": "PrP3O9", "space_group": "C222_1", "property": "electronic permittivity and Born charges", "method": {"name": "HSE06 perturbation theory, with the ions held, on the structure from r²SCAN", "program": "our DFT code", "known_error": "In our tests of HSE06 on 19 crystals without moments, the electronic permittivity was typically 2% from the measured one, and at worst 35% too low, but no tested crystal had 4f in the core."}, "notes": ["The indices and the reflectance, at normal incidence, hold well below the gap and above the vibrations, and the polarisability is by Clausius and Mossotti's relation. A single permittivity is a mean over directions, and the single index and the reflectance follow from the mean electronic permittivity. The principal indices are listed lowest first, and the birefringence is their spread.", "Tensors have x along a and y in the plane of a and b, and a Born tensor is that of the atom at its site's listed position, with a row for each direction of the field. An element's sites are numbered in the structure's order.", "The structure's stability wasn't tested in HSE06.", "The remaining notes are on the crystal's structure and ground state.", "Pr is calculated as trivalent, with its 4f electrons held in the core, so their moment and levels are left out. Its PAW file is pslibrary's, regenerated with an added f projector that was set by agreement with VASP.", "Pr's filled 4f level can really lie above the anions' bands, and narrow the gap greatly.", "The gap in r²SCAN is usually too narrow, unless a real 4f level lies inside it."], "caution": "The crystal's structure or ground state is in some doubt; see the notes after the results.", "structure": {"cell": {"a": 8.601, "b": 11.269, "c": 7.361}, "sites": [["Pr", "4a", 0.1241, 0, 0], ["P", "4a", 0.7482, 0, 0], ["P", "8c", 0.009, 0.3259, 0.5475], ["O", "4b", 0, 0.6233, 0.25], ["O", "8c", 0.0213, 0.1968, 0.9583], ["O", "8c", 0.1387, 0.3914, 0.0421], ["O", "8c", 0.1527, 0.3731, 0.4631], ["O", "8c", 0.1539, 0.0196, 0.3333]], "relaxed_in": "r²SCAN", "starting_structure": "a measured one from the Crystallography Open Database"}, "values": {"electronic_permittivity": 2.57, "refractive_index": 1.6, "principal_refractive_indices": [1.573, 1.611, 1.625], "birefringence": 0.052, "reflectance_below_the_gap": 0.054, "electronic_polarisability_Å3_per_formula_unit": 14.6, "electronic_permittivity_tensor": [[2.64, 0, 0], [0, 2.6, 0], [0, 0, 2.47]], "born_charges_e": [{"site": "Pr", "mean": 4.24, "tensor": [[4.51, 0, 0], [0, 4.38, -0.36], [0, -0.03, 3.84]]}, {"site": "P1", "mean": 3.75, "tensor": [[4.25, 0, 0], [0, 3.59, -0.3], [0, 0.54, 3.39]]}, {"site": "P2", "mean": 3.72, "tensor": [[3.65, 0.04, 0.01], [-0.17, 3.93, -0.48], [-0.07, 0.28, 3.59]]}, {"site": "O1", "mean": -1.75, "tensor": [[-0.9, 0, 0.06], [0, -1.16, 0], [-0.13, 0, -3.2]]}, {"site": "O2", "mean": -1.68, "tensor": [[-1.19, 0.43, -0.02], [0.47, -2.86, 0.11], [-0.06, 0.29, -1.0]]}, {"site": "O3", "mean": -1.76, "tensor": [[-2.28, -1.12, -0.22], [-1.15, -1.98, -0.15], [-0.33, -0.27, -1.02]]}, {"site": "O4", "mean": -1.63, "tensor": [[-2.26, -0.71, 0.29], [-0.61, -1.5, 0.16], [0.36, 0.17, -1.13]]}, {"site": "O5", "mean": -1.77, "tensor": [[-1.86, 0.02, -0.45], [0.01, -1.0, 0.01], [-0.4, 0.12, -2.45]]}]}, "ground_state": {"method": "r²SCAN", "program": "our DFT code", "energy_above_hull_meV_per_atom": 0, "magnetic_order_without_4f_moments": "none"}, "notes_on_the_results": {"notes": ["The remaining notes are on the crystal's structure and ground state.", "Learned potentials relaxed some other structures of this formula and put them higher, and DFT didn't calculate them, so one may still be lower."]}, "run_times": {"this_property": ["Our DFT code, HSE06 single point (26 atoms, 8 k-points): 51 s on 16 vCPUs (AMD EPYC).", "Our DFT code, HSE06 DFPT permittivity and Born charges with their ground state (26 atoms, 8 k-points): 5.7 min on 16 vCPUs (AMD EPYC).", "Together these used 1.7 vCPU-hours."]}}